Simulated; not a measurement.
{"formula": "CuInS2", "space_group": "I-42d", "property": "the electronic and static permittivities, Born charges and optical vibrations at Γ", "method": {"name": "the dielectric response, starting from the crystal as relaxed in HSE06", "program": "our DFT code", "as_run": ["Our DFT code calculated the response to a field and the vibrations at Γ by perturbation theory in HSE06, for the relaxed crystal. The force constants come from a coarser k-mesh than usual, and are corrected by the change that r²SCAN shows between the two."], "in_general": "Perturbation theory gives the electronic permittivity and, except in most magnets, the Born charges. Where it can't take the ground state's functional, another stands in. Harmonic vibrations give the ions' part. Against measurements, r²SCAN's electronic permittivity was typically 5% off (HSE06's 2%), at worst 31% high or 66% low, and the top frequency 3%. Across 120 crystals, r²SCAN's static permittivity was typically 4% off below 20, and 21% above. Our DFT code gives the electrons' response and force constants. A repeat uses VASP. Our own scripts take slopes where runs give only forces or Berry phases, impose symmetry and sum rules, find the modes, and apply Gonze and Lee's formulas."}, "notes": ["Our DFT code calculated the response to a field and the vibrations at Γ by perturbation theory in HSE06, for the relaxed crystal. The force constants come from a coarser k-mesh than usual, and are corrected by the change that r²SCAN shows between the two."], "caution": "Some of these results are doubtful; see the notes after them.", "values": {"electronic_permittivity": null, "static_permittivity": null, "refractive_index": null, "birefringence": null, "lowest_optical_vibration_at_Γ_in_cm⁻¹": null, "highest_vibration_at_Γ_without_the_longitudinal_shift_in_cm⁻¹": null, "highest_vibration_at_Γ_with_the_longitudinal_shift_in_cm⁻¹": null}, "structure": {"cell": {"a": 5.55, "c": 11.199}, "sites": [["Cu", "4a", 0, 0, 0], ["In", "4b", 0, 0, 0.5], ["S", "8d", 0.229, 0.25, 0.125]], "relaxed_in": "HSE06", "starting_structure": "a measured one from the Crystallography Open Database"}, "notes_on_the_results": {"notes": ["This tool's values are printed only as calculated, and are too unsure to count as results. The response to a field didn't converge with the k-points of our usual mesh, nor with those of a finer one.", "Electronic permittivity ε∞, with the ions held: 6.56 in the plane of a and b and 6.50 along c, with a mean of 6.54. Well below the gap and above the vibrations, the mean gives a refractive index of 2.558, and the birefringence is 0.012, with the lower index for a field along c.", "Born charges in e, as means over directions: Cu +0.91, In +2.89, S −1.90 (principal values −2.59, −1.73 and −1.38).", "Static permittivity, with the ions free and the cell held: 9.17 in the plane of a and b and 9.91 along c, with a mean of 9.42. Of the 2.87 that the ions add to the mean, 0.88 comes from the vibration at 233 cm⁻¹ (kinetic energy 80% S and 13% Cu), 0.74 from that at 225 cm⁻¹ (75% S and 18% Cu) and 0.65 from that at 290 cm⁻¹ (79% S and 20% In). The lowest vibration that adds 0.1 or more is at 81 cm⁻¹ (55% Cu and 35% In), and adds 0.12. The polar vibrations' mean frequency, weighted by what each adds and taken over inverse squares, is 213 cm⁻¹.", "Optical vibrations at Γ, without the longitudinal shift, in cm⁻¹: 72* (×2), 81*, 90, 90* (×2), 134* (×2), 156, 225*, 233* (×2), 264, 289, 290* (×2), 320* (×2), 321, 323*, 327. Those marked * are infrared-active. The lowest one's kinetic energy is 66% Cu, 22% In and 12% S, and the highest one's 100% S. With the field that a long polar wave brings, the highest frequency in any direction is 349 cm⁻¹, and that vibration's kinetic energy is 84% S and 16% In."], "on_the_method": {"caveats": ["This tool's values are printed only as calculated, and are too unsure to count as results."]}}, "run_times": {"this_calculation": ["Our DFT code, HSE06 DFPT Γ-point phonons with their ground state (8 atoms, 32 k-points): 4.5 min on 16 vCPUs (AMD EPYC).", "Our DFT code, r²SCAN DFPT Γ-point phonons with their ground state (8 atoms, 32 k-points): 3.2 min on 4 vCPUs (Intel Xeon).", "Our DFT code, r²SCAN DFPT Γ-point phonons with their ground state (8 atoms, 245 k-points): 3.8 min on 16 vCPUs (Intel Xeon).", "Our DFT code, HSE06 single point (8 atoms, 75 k-points): 53 s on 16 vCPUs (Intel Xeon).", "Our DFT code, HSE06 DFPT permittivity and Born charges with their ground state, 2 runs (8 atoms): 8.0 min (75 k-points) and 39 min (245 k-points) on 32 vCPUs (AMD EPYC).", "Together these used 28 vCPU-hours."]}}